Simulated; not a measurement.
{"formula": "Ba2ZrTiS6", "space_group": "R-3m", "property": "Seebeck coefficient against doping and temperature", "of": {"carriers": "electrons"}, "method": {"name": "Boltzmann equation at a constant relaxation time, on HSE06's bands with spin–orbit coupling, as our own script fitted them to its levels and r²SCAN's", "program": "The DFT code and BoltzTraP2 26.3.1", "known_error": "In our tests on 16 doped crystals with gaps under 1 eV in r²SCAN, it missed 66 measured coefficients by 20 μV/K in the median, and nine in ten by under 70. Our checks add no k-points between the lines that a note describes, so a value can occasionally be off by several times what they show, above all where many bands cross near an edge, as in a supercell."}, "notes": ["Each mass is that of one parabolic band with as many electrons and the same conductivity or Seebeck coefficient. Those are of the electrons alone, and count the undoped crystal's own among them.", "The values without an axis are for grains of all orientations side by side.", "While one sign of carrier conducts, the coefficient depends on how the relaxation time changes with energy, and not on its length. The second set of values has scattering in proportion to the density of states, which in doped crystals missed measurements by more, nearly always falling short, and sometimes had the wrong sign.", "Doping only moves the Fermi level in the static crystal's bands, which is crude at 10²¹ per cm³. Phonon drag and polarons are left out, and whether the crystal can be so doped or so heated isn't calculated."], "caution": "Some of these results are doubtful; see the notes after them.", "structure": {"cell": {"a": 6.932, "c": 35.149}, "sites": [["Ba", "6c", 0, 0, 0.1271], ["Ba", "6c", 0, 0, 0.2918], ["Zr", "6c", 0, 0, 0.4128], ["Ti", "3a", 0, 0, 0], ["Ti", "3b", 0, 0, 0.5], ["S", "18h", 0.1618, 0.8382, 0.0397], ["S", "18h", 0.1646, 0.8354, 0.459]], "relaxed_in": "r²SCAN", "starting_structure": "a calculated one from the Alexandria database"}, "values": {"net_doping_per_cm3": [1e+18, 1e+19, 1e+20, 1e+21], "seebeck_coefficient_microvolt_per_K": {"300 K": [-335, -156, -50, null], "600 K": [-434, -246, -103, null], "900 K": [-298, -311, -158, -85]}, "seebeck_coefficient_with_scattering_by_density_of_states_microvolt_per_K": {"300 K": [-280, -106, -12, null], "600 K": [-368, -179, -33, null], "900 K": [-354, -230, -63, 20]}, "seebeck_coefficient_by_axis_microvolt_per_K": {"a": {"300 K": [-333, -153, -47, null], "600 K": [-429, -241, -100, null], "900 K": [-245, -308, -162, -104]}, "c": {"300 K": [-340, -160, -54, null], "600 K": [-442, -253, -106, null], "900 K": [-382, -315, -152, -48]}}, "conductivity_over_relaxation_time_1e18_per_ohm_m_s": {"300 K": [0.088, 0.84, 6.2, null], "600 K": [0.076, 0.73, 5.8, null], "900 K": [0.13, 0.62, 5.1, 28]}, "conductivity_over_relaxation_time_by_axis_1e18_per_ohm_m_s": {"a": {"300 K": [0.081, 0.76, 5.2, null], "600 K": [0.068, 0.65, 4.9, null], "900 K": [0.12, 0.55, 4.4, 28]}, "c": {"300 K": [0.1, 0.98, 8.1, null], "600 K": [0.092, 0.89, 7.5, null], "900 K": [0.14, 0.78, 6.5, 29]}}, "undoped_seebeck_coefficient_microvolt_per_K": {"300 K": -448, "600 K": -252, "900 K": -167}, "undoped_seebeck_coefficient_with_scattering_by_density_of_states_microvolt_per_K": {"300 K": -924, "600 K": -512, "900 K": -358}, "undoped_seebeck_coefficient_by_axis_microvolt_per_K": {"a": {"300 K": -274, "600 K": -142, "900 K": -84}, "c": {"300 K": -815, "600 K": -466, "900 K": -318}}, "undoped_conductivity_over_relaxation_time_1e18_per_ohm_m_s": {"300 K": 4e-06, "600 K": 0.0061, "900 K": 0.097}, "undoped_conductivity_over_relaxation_time_by_axis_1e18_per_ohm_m_s": {"a": {"300 K": 4e-06, "600 K": 0.006, "900 K": 0.094}, "c": {"300 K": 3.8e-06, "600 K": 0.0062, "900 K": 0.1}}, "undoped_carriers_of_each_sign_per_cm3": {"300 K": 31000000000000.0, "600 K": 5.8e+16, "900 K": 1.1e+18}, "fermi_level_above_the_conduction_band_bottom_eV": {"300 K": [-0.03, 0.04, 0.21, null], "600 K": [-0.13, 0.0, 0.19, null], "900 K": [-0.22, -0.07, 0.15, 0.48]}, "conductivity_mass_in_electron_masses": {"300 K": [0.32, 0.34, 0.46, null], "600 K": [0.37, 0.39, 0.49, null], "900 K": [0.45, 0.46, 0.55, 0.99]}, "seebeck_mass_in_electron_masses": {"300 K": [0.29, 0.3, 0.36, null], "600 K": [0.32, 0.33, 0.4, null], "900 K": [0.38, 0.39, 0.47, 1.0]}, "highest_power_factor_over_relaxation_time_1e10_W_per_m_K2_s": {"300 K": 4.9, "600 K": 12, "900 K": 21}, "doping_at_that_power_factor_per_cm3": {"300 K": 8e+20, "600 K": 9e+20, "900 K": 9e+20}, "seebeck_coefficient_at_that_power_factor_microvolt_per_K": {"300 K": -43, "600 K": -67, "900 K": -90}, "with_a_coefficient_of_at_least_100_microvolt_per_K": {"highest_power_factor_over_relaxation_time_1e10_W_per_m_K2_s": {"300 K": 2.1, "600 K": 6.1, "900 K": 20}, "doping_at_that_power_factor_per_cm3": {"300 K": 1e+19, "600 K": 1e+20, "900 K": 6e+20}, "seebeck_coefficient_at_that_power_factor_microvolt_per_K": {"300 K": -134, "600 K": -101, "900 K": -100}}, "gap_of_these_bands_eV": 0.64}, "ground_state": {"method": "r²SCAN", "program": "dft", "energy_above_hull_meV_per_atom": 41, "magnetic_order": "none"}, "notes_on_the_results": {"notes": ["The bands are r²SCAN's, corrected by a fit to HSE06's own levels at 34 k-points. Near the edges the fit misses a point that is left out of it by about 3 meV, on average.", "The bands have a gap of 0.64 eV, against a gap of 0.17 eV in r²SCAN with spin–orbit coupling.", "Within 0.3 eV of their bottom, the conduction bands have minima at Γ (one valley).", "The sums count the calculated bands' states within 1.2 eV of the band edges, with BoltzTraP2's limit on the Fermi function's argument (fd._FD_XMAX) set to 60. For the second set, our script finds the mean squared velocity at each energy in bins of 0.005 meV, on up to eight randomly shifted k-meshes.", "BoltzTraP2 interpolated the bands from 194 k-points that symmetry leaves distinct, and misses further points near the edges by about 1 meV. The crystal's lattice planes lie up to 11.7 Å apart, so each k-point near a band edge was put on a line of 12 across the zone, at right angles to those planes. As a check, the sums were repeated with lines of half as many, and with a Fourier series that is smoother from one line to the next, each time with other random shifts. That changes the given tables of Seebeck coefficients and conductivities by 2% or less, with a coefficient's size taken as at least 86 μV/K and at most 500.", "The undoped crystal's own electrons and holes change the coefficient by 10 μV/K or more up to 10¹⁸ per cm³ at 900 K, and the second set's often at heavier doping and lower temperature too. Those values hang on the gap, and on giving electrons and holes the same relaxation time.", "The undoped values hang on the gap, and the coefficient above all on the assumption that electrons and holes have the same relaxation time. At 300 and 600 K they hold only for a perfect crystal, since a real one's defects can outnumber so few carriers.", "A null Seebeck coefficient at one doping is where the Fermi level would lie over 0.5 eV beyond the gap, which wasn't calculated.", "The highest power factor is sought among the dopings of 10¹⁷ to 10²¹ per cm³ that give the coefficient the carriers' own sign, and leave the Fermi level within 0.5 eV of the gap. At 300, 600 and 900 K its coefficient is under 100 μV/K in size, so the carriers' own conduction of heat would leave a poor thermoelectric.", "The remaining notes are on the crystal's structure and ground state.", "In r²SCAN, a gap as narrow as this crystal's is often half the real one, or less."]}, "run_times": {"this_property": ["r²SCAN+SOC single point with band energies, 4 runs (20 atoms, 49 k-points): from 19 s (bands at 4 k-points) to 2.4 min (bands at 71 k-points) on 16 vCPUs (Intel Xeon), summing to 4.0 min.", "Gaussian-process model of a hybrid's correction to the bands, 3 runs: 1 to 2 s each on 4 vCPUs (AMD EPYC), summing to 5 s.", "HSE06+SOC single point with band energies, 4 runs (20 atoms, 16 k-points, light settings): from 2.8 min to 4.0 min (both of those: bands at 6 k-points) on 32 vCPUs (Intel Xeon), summing to 14 min.", "r²SCAN+SOC single point with band energies, 2 runs (20 atoms, 49 k-points): 2.9 min (bands at 60 k-points) and 6.8 min (bands at 61 k-points) on 16 vCPUs (Intel Xeon).", "BoltzTraP2, band interpolation and Boltzmann transport, 3 runs (20 atoms, 15 bands): from 7 s (194 irreducible k-points) to 14 s (130 irreducible k-points) on 4 vCPUs (AMD EPYC), summing to 34 s.", "BoltzTraP2, band interpolation and search for valleys (20 atoms, 15 bands, 79 irreducible k-points): 3 s on 4 vCPUs (AMD EPYC).", "Together these used 11 vCPU-hours."]}}